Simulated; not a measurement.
{"formula": "AgGaS2", "space_group": "I-42d", "property": "point defect", "of": {"defect": "Ga on S's site"}, "method": {"name": "r²SCAN supercell at one k-point, searched from several starting structures in PBEsol, corrected for its size, and set against HSE06's band edges", "program": "VASP 6.6.1, with our DFT code for the band edges and the permittivity, and pydefect 0.10.1 for the correction", "known_error": "This sort of defect wasn't checked systematically, but donors' levels deeper than 0.1 eV were 0.4 eV from measured ones on average, and anion vacancies' 0.6 eV; formation energies were 0.5 eV off for Schottky and Frenkel pairs, nearly all in halides, and a like calculation of neutral oxygen vacancies was 0.8 eV off."}, "notes": ["Charges from +3 to −3 were calculated, in a supercell of 48 atoms whose images lie 10.5 Å apart. There, at one mean-value k-point, away from Γ, VASP relaxed 21 defect structures with PBEsol, and then, with r²SCAN, the best at each charge that the defect held. A relaxation stops, often at its first step in the second functional, once it is predicted to gain under 4 meV more in the first or 8 meV in the second, and that gain is counted. One that runs out of steps may have up to 50 meV left. The size correction (after Kumagai and Oba) uses a static permittivity of 9.0 to 9.1 by axis.", "The remaining notes are on the crystal's structure and ground state.", "r²SCAN puts Cu's and Ag's filled d levels too high, so such a compound's gap is typically 0.6 to 1.1 eV too narrow, and can close."], "caution": "Some of these results are doubtful; see the notes after them.", "values": {"host_band_gap_eV": 2.25, "stable_charges": [3, 1, 0, -1], "further_charges_may_be_stable": true, "transition_levels": [{"charges": "+3/+1", "above_valence_band_eV": 0.21, "below_conduction_band_eV": 2.04}, {"charges": "+1/0", "above_valence_band_eV": 1.24, "below_conduction_band_eV": 1.01}, {"charges": "0/-1", "above_valence_band_eV": 1.75, "below_conduction_band_eV": 0.5}], "formation_energy_with_fermi_level_at_valence_band_top_eV": {"+3": 0.98, "+2": 1.24, "+1": 1.4, "0": 2.64, "-1": 4.39, "-2": 7.26}, "formation_energy_with_fermi_level_in_mid_gap_eV": 2.53, "growth_for_these_energies": {"favours_the_defect": "most", "chemical_potentials_from_elements_at_0_K_eV": {"Ga": -0.57, "S": -0.98}, "in_equilibrium_with": ["elemental Ag", "solid GaS from the Materials Project"]}, "opposite_growth": {"chemical_potentials_from_elements_at_0_K_eV": {"Ga": -2.29, "S": 0.0}, "in_equilibrium_with": ["elemental S", "solid AgS₂ (structure by analogy)"], "adds_to_formation_energy_eV": 2.7}, "unpaired_electrons": {"+3": 0, "+1": 0, "0": 1, "-1": 0}, "capture_of_a_carrier": {"charge_before": 0, "captures": "hole", "zero_phonon_line_eV": 1.24, "relaxation_energy_eV": 0.26, "mean_phonon_energy_meV": 23, "huang_rhys_factor": 10.9, "classical_barrier_to_nonradiative_capture_eV": 0.95, "emission_peak_if_radiative_eV": 0.99, "emission_width_at_300_K_eV": 0.28}}, "structure": {"cell": {"a": 5.756, "c": 10.391}, "sites": [["Ag", "4a", 0, 0, 0], ["Ga", "4b", 0, 0, 0.5], ["S", "8d", 0.2893, 0.25, 0.125]], "relaxed_in": "r²SCAN", "starting_structure": "a measured one from the Crystallography Open Database"}, "ground_state": {"method": "r²SCAN", "program": "our DFT code", "energy_above_hull_meV_per_atom": 0, "magnetic_order": "none"}, "notes_on_the_results": {"notes": ["Aligned by the mean electrostatic potential, HSE06's valence-band top lies 0.49 eV below r²SCAN's, and its conduction-band bottom 0.22 eV above r²SCAN's, whose gap is 1.54 eV with the supercell's settings. Unless it is said below, a deep level stays put while those edges move, so its depth changes by that edge's shift.", "The level (+3/+1) takes more than one electron at once, but there the charge +2 lies 0.05 eV higher, so near that a negative U isn't shown.", "At a charge of −1, it has 2 Ga at 2.36 Å and 2 Ag at 2.48 Å, where S had 2 Ga at 2.29 Å and 2 Ag at 2.56 Å. At a charge of 0, with one unpaired electron, it has 2 Ga at 2.43 Å and 2 Ag at 2.60 to 2.71 Å, where S had 2 Ga at 2.29 Å and 2 Ag at 2.56 Å, and lies 0.3 Å off the site. At a charge of +1, it has 2 Ga at 2.46 Å and 2 Ag at 2.73 to 2.81 Å, where S had 2 Ga at 2.29 Å and 2 Ag at 2.56 Å. At a charge of +3, it has 2 Ag at 2.59 Å, where S had 2 Ga at 2.29 Å and 2 Ag at 2.56 Å (of which 2 Ga are now 3.69 to 3.75 Å away), and lies 1.0 Å off the site, and 2 Ga atoms have moved 0.8 Å away from the defect's site.", "At a charge of 0 the defect can capture a hole from the valence-band top, which frees 1.24 eV. The atoms then move, by 3.4 amu^½ Å in mass-weighted distance, and give 0.26 eV to phonons, so the emission peaks at 0.99 eV. Of that relaxation, 0.07 eV is the correction for the cell's size, mostly for the ions' polarisation beyond it. The motion and its forces are only those within the cell. By the forces that set off that motion, the phonons' mean energy is 23 meV, and so the Huang–Rhys factor is 11. That makes the band 0.18 eV wide at half its height in the cold, and 0.28 eV at 300 K. The two states' parabolas cross 0.95 eV up, which is the classical barrier to capture without light. Any error in HSE06's gap passes into these energies. Stiff modes rule the phonons' mean energy, so the Huang–Rhys factor is a lower bound. In our tests in GaN, this method's emission peaks were 0.15 to 0.9 eV too low.", "That near the valence-band top, and at so high a charge, (+3/+1) may not lie in the gap at all, given the error of the correction for the cell's size.", "These numbers aren't settled, and are only for information. With the Fermi level at the valence-band top, the formation energy came out at 11.08 eV at a charge of −3.", "The size correction reaches 1.6 eV, so the energy at a charge of +3 is less sure. The level (+3/+1) lies inside r²SCAN's own valence band, and would leave the gap if it moved with that edge to HSE06's. No charge more positive than +3 was calculated, though it may reach one, so a level may be missing, and the formation energy too high. Only the nearest neighbours are listed, so longer bonds may be left out."]}, "run_times": {"this_property": ["Our DFT code, r²SCAN single point (8 atoms, 75 k-points): 6 s on 4 vCPUs (AMD EPYC).", "Our DFT code, HSE06 single point with band energies (8 atoms, 75 k-points, bands at 1 k-point): 32 s on 16 vCPUs (AMD EPYC).", "Our DFT code, r²SCAN single point with band energies (8 atoms, 5×5×5 k-mesh, bands at 4 k-points): 8 s on 4 vCPUs (AMD EPYC).", "Our DFT code, r²SCAN DFPT Γ-point phonons, permittivity and Born charges with their ground state (8 atoms, 5×5×5 k-mesh, further k-points of its own for the field's response): 34 s on 16 vCPUs (AMD EPYC).", "pydefect, finite-size charge corrections, 26 runs: 2 s each on 4 vCPUs, summing to 52 s.", "Its runs, timed or not, include those on the perfect crystal, and any on an element, but not those behind its hull of competing phases."]}}